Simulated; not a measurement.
{"formula": "Ni2CoS4", "space_group": "Fd-3m", "property": "shifts of the vibrations at Γ with pressure", "method": {"name": "harmonic modes at Γ, from force constants by displacements in r²SCAN, in cells with 2% less and more volume, with the shape and atoms relaxed, in the same magnetic order", "program": "The DFT code, with our own scripts for the modes and their slopes", "known_error": "In our only test on a metal, Sb, the slope was nearly twice the measured one, while in 14 insulators without moments, half of 62 measured slopes, all under 10 cm⁻¹ per GPa, were met within 0.4."}, "notes": ["A Grüneisen parameter is −d ln ν/d ln V, and a slope is that times the frequency over the bulk modulus, both at zero pressure and 0 K.", "In our tests, two codes' Grüneisen parameters differed by up to 0.15 for lines above 170 cm⁻¹, and mostly by up to 0.4 for those from 90 to 150, and none under 90 was compared. For a line near 90 cm⁻¹ that pressure softens fast, they were −5.9 and −4.4.", "In our tests on 20 non-magnetic metals in r²SCAN, 1.5 times the k-points along each axis changed the highest line's Grüneisen parameter by 3% or less in 18, and by 10 and 14% in the other two.", "The k-points can move a metal's low modes far: in our tests a denser mesh raised one by half in one metal, and made a large imaginary one real in another.", "The remaining notes are on the crystal's structure and ground state.", "A real form can lie above another if it is made at high pressure or temperature. DFT can also misrank two forms, as r²SCAN puts rutile above anatase, and hcp Co above bcc.", "Without a U, r²SCAN can turn an insulating sulfide or selenide with moments into a metal, as r²SCAN did GaV₄S₈ in our tests, though most such metals had no gap in HSE06 either.", "r²SCAN can give a metal moments that are too large, or that the real one lacks, and can choose the wrong order."], "caution": "Some of these results are doubtful; see the notes after them.", "values": {"highest_mode_slope_cm-1_per_GPa": 7.0, "highest_mode_gruneisen_parameter": 1.61, "least_gruneisen_parameter_of_modes_from_50_cm-1": 0.5, "modes": [{"frequency_cm-1": 145, "symmetry": "T2g", "allowed_in": "Raman", "gruneisen_parameter": 1.6, "slope_cm-1_per_GPa": 2.7, "kinetic_energy_and_motion": "Co 65%, S 35%"}, {"frequency_cm-1": 150, "symmetry": "T2u", "allowed_in": "neither Raman nor infrared", "gruneisen_parameter": 0.5, "slope_cm-1_per_GPa": 0.9, "kinetic_energy_and_motion": "Ni 69%, S 31%"}, {"frequency_cm-1": 152, "symmetry": "T1u", "allowed_in": "infrared", "gruneisen_parameter": 0.5, "slope_cm-1_per_GPa": 0.9, "kinetic_energy_and_motion": "Ni 40%, Co 32%, S 28%"}, {"frequency_cm-1": 212, "symmetry": "Eu", "allowed_in": "neither Raman nor infrared", "gruneisen_parameter": 0.76, "slope_cm-1_per_GPa": 1.9, "kinetic_energy_and_motion": "Ni 91%"}, {"frequency_cm-1": 220, "symmetry": "T1g", "allowed_in": "neither Raman nor infrared", "gruneisen_parameter": 1.52, "slope_cm-1_per_GPa": 3.8, "kinetic_energy_and_motion": "S 100%"}, {"frequency_cm-1": 236, "symmetry": "Eg", "allowed_in": "Raman", "gruneisen_parameter": 1.03, "slope_cm-1_per_GPa": 2.8, "kinetic_energy_and_motion": "S 100%"}, {"frequency_cm-1": 248, "symmetry": "T1u", "allowed_in": "infrared", "gruneisen_parameter": 1.14, "slope_cm-1_per_GPa": 3.2, "kinetic_energy_and_motion": "Ni 67%, Co 32%"}, {"frequency_cm-1": 267, "symmetry": "A2u", "allowed_in": "neither Raman nor infrared", "gruneisen_parameter": 0.72, "slope_cm-1_per_GPa": 2.2, "kinetic_energy_and_motion": "Ni 97%"}, {"frequency_cm-1": 283, "symmetry": "T2g", "allowed_in": "Raman", "gruneisen_parameter": 1.53, "slope_cm-1_per_GPa": 5.0, "kinetic_energy_and_motion": "S 78%, Co 22%"}, {"frequency_cm-1": 310, "symmetry": "T2u", "allowed_in": "neither Raman nor infrared", "gruneisen_parameter": 1.33, "slope_cm-1_per_GPa": 4.7, "kinetic_energy_and_motion": "S 69%, Ni 31%; stretches Ni–S"}, {"frequency_cm-1": 324, "symmetry": "Eu", "allowed_in": "neither Raman nor infrared", "gruneisen_parameter": 1.26, "slope_cm-1_per_GPa": 4.7, "kinetic_energy_and_motion": "S 91%; stretches Ni–S"}, {"frequency_cm-1": 333, "symmetry": "T1u", "allowed_in": "infrared", "gruneisen_parameter": 1.11, "slope_cm-1_per_GPa": 4.2, "kinetic_energy_and_motion": "S 52%, Ni 46%; stretches Ni–S"}, {"frequency_cm-1": 336, "symmetry": "T2g", "allowed_in": "Raman", "gruneisen_parameter": 2.04, "slope_cm-1_per_GPa": 7.9, "kinetic_energy_and_motion": "S 86%; stretches Co–S and Ni–S"}, {"frequency_cm-1": 351, "symmetry": "A1g", "allowed_in": "Raman", "gruneisen_parameter": 1.61, "slope_cm-1_per_GPa": 6.5, "kinetic_energy_and_motion": "S 100%; stretches Co–S and Ni–S"}, {"frequency_cm-1": 365, "symmetry": "T1u", "allowed_in": "infrared", "gruneisen_parameter": 1.81, "slope_cm-1_per_GPa": 7.5, "kinetic_energy_and_motion": "S 77%; stretches Co–S and Ni–S"}, {"frequency_cm-1": 378, "symmetry": "A2u", "allowed_in": "neither Raman nor infrared", "gruneisen_parameter": 1.61, "slope_cm-1_per_GPa": 7.0, "kinetic_energy_and_motion": "S 97%; stretches Ni–S and Co–S"}], "bulk_modulus_GPa": 87}, "structure": {"origin_choice": 2, "cell": {"a": 9.505}, "sites": [["Ni", "16c", 0, 0, 0], ["Co", "8b", 0.375, 0.375, 0.375], ["S", "32e", 0.242, 0.242, 0.242]], "relaxed_in": "r²SCAN", "starting_structure": "a calculated one from the Materials Project"}, "ground_state": {"method": "r²SCAN", "program": "dft", "energy_above_hull_meV_per_atom": 38, "magnetic_order": "ferrimagnetic"}, "notes_on_the_results": {"notes": ["If it's really a metal, free electrons largely hide the infrared lines.", "A separate calculation of its harmonic spectrum, by frozen waves, found no imaginary mode at its own wavevectors.", "The remaining notes are on the crystal's structure and ground state.", "The crystal lies 38 meV per atom above another structure of this formula, one from the Materials Project in space group Imma."]}, "run_times": {"this_property": ["r²SCAN relaxation in a fixed cell, 3 runs (14 atoms, 432 k-points, spin-polarised, 3 steps): 11 to 21 s each on 16 vCPUs (AMD EPYC), summing to 48 s.", "r²SCAN finite-difference Γ-point phonons with their ground state, 3 runs (14 atoms, 432 k-points, spin-polarised): 5.5 to 6.2 min each on 16 vCPUs (Intel Xeon), summing to 17 min.", "Together these used 4.9 vCPU-hours."]}}